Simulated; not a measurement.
{"formula": "CO2", "space_group": "Pa-3", "property": "band gap under pressure", "method": {"name": "r²SCAN+rVV10, from cells of slightly less and more volume with the shape and atoms relaxed, at 0 K", "program": "dft", "known_error": "In our tests of r²SCAN on nine mostly stiff crystals without moments, the gap's dE/d ln V was on average 1.0 eV from the measured one and its dE/dP 7 meV per GPa, though a soft crystal's error per GPa can be many times that."}, "notes": ["Its molecules, chains or layers are only weakly bound to one another, so the modulus, and any slope per GPa, is rough.", "The remaining notes are on the crystal's structure and ground state.", "In a crystal of molecules, the gap in r²SCAN+rVV10 was typically 35 to 45% narrower than by G₀W₀ in our tests."], "values": {"gap_slope_with_pressure_meV_per_GPa": 104, "gap_slope_with_log_volume_eV": -1.32, "least_direct_gap_slope_with_log_volume_eV": -1.32, "hydrostatic_bulk_modulus_GPa": 12.7}, "measured": ["Measured: bulk modulus 6.35 GPa (150 K, adiabatic).", "Measured: bulk modulus 6.1 GPa (I)."], "structure": {"cell": {"a": 5.442}, "sites": [["C", "4a", 0, 0, 0], ["O", "8c", 0.1231, 0.1231, 0.1231]], "relaxed_in": "r²SCAN+rVV10", "starting_structure": "a measured one from the Crystallography Open Database"}, "ground_state": {"method": "r²SCAN+rVV10", "program": "dft", "energy_above_hull_meV_per_atom": 0, "band_gap_eV": 7.51, "magnetic_order": "none"}, "notes_on_the_results": {"notes": ["With 2% less and more volume (steps of 0.02 in ln V), and the shape and atoms relaxed, the pressure changes by +0.28 and −0.23 GPa, which is a bulk modulus of 12.7 GPa.", "The r²SCAN+rVV10 gap changes by +28 meV when squeezed and by −25 meV when stretched, so dE/d ln V is −1.32 eV and dE/dP is 103.7 meV per GPa.", "The gap stays direct, so the least direct gap has nearly the same slope.", "The remaining notes are on the crystal's structure and ground state.", "Its volume ends 9% smaller than in the measured structure from which it began. The calculation leaves out thermal and zero-point expansion."]}, "run_times": {"this_property": ["r²SCAN+rVV10 relaxation in a fixed cell, 3 runs (12 atoms, 250 k-points): from 4 s to 7 s (both of those: 4 steps) on 16 vCPUs, summing to 16 s.", "r²SCAN+rVV10 single point with band energies, 3 runs (12 atoms, 54 k-points, bands at 22 k-points): 5 s each on 4 vCPUs (AMD EPYC), summing to 15 s.", "Together these used 5.3 vCPU-minutes."]}}